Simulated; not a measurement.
{"material": "amorphous SiO₂/largely crystalline HfO₂ with an oxide layer of Hg", "family": "dipole layers between amorphous silica and largely crystalline hafnia", "design": {"dopant": "Hg", "codopant": null, "share": 50}, "added_cations_1e14_per_cm2": {"Hg": 7.26}, "method": "Learned potentials made this structure. NEP89 quenched the two films, and PET-MAD relaxed them, and then, with every mass set to 25 u, melted the middle of the stack at 5000 K, held it at 3200 K for 4.5 ps, cooled it to 1400 K in 9 ps and then to 100 K, and relaxed it. r²SCAN at 500 eV (PAW, Γ point, dipole correction) then relaxed it for up to 12 steps, towards 0.12 eV/Å. Atoms tagged 0 stayed where the potentials put them, and those tagged 2 moved as one body. The undoped stacks' and crystalline oxides' values were calculated beforehand in the DFT code, with the same PAW files. A threshold shift is the vacuum step of a blank, which is the same stack with a layer of HfO₂, less this stack's.", "check_against_measurements": "This method missed its check: for six elements, differences between mean shifts were 0.32 V off, where 0.25 was allowed and predicting no change gives 0.44. That supports a large change's direction, and not its size. The other quantities are unchecked. No measured shift was compared for Hg.", "limits": "There is no silicon channel, gate metal or fixed charge, and the layer was put at the interface by hand. The potentials have no explicit long-range electrostatics. PET-MAD's energies favour large dipoles more than r²SCAN's do, so it probably exaggerates differences between layers. The slab's free faces can set its gap. The melt's height is fixed by an assumed volume for each oxide, which the added thickness mostly repeats.", "note": "This is one small glass. Its step scatters from glass to glass by 0.6 to 1.2 V, depending on the layer, so only the mean of many is a prediction. A state's shares are as the DFT code divides it among the atoms, and another division would give other shares.", "zero_of_the_shifts": "The blank only adds HfO₂ to HfO₂, which should shift nothing, yet its vacuum step lies 0.26 ± 0.05 V from that of the stack with no layer, for an unknown cause. So the zero of these shifts is unsure by about that much, and those from the blank were mostly more negative than the measured ones.", "r2SCAN": {"vacuum_step_hafnia_less_silica_eV": -0.124, "slab_gap_eV": 0.952, "highest_filled_state_shares": {"O": 0.9, "Si": 0.0, "Hf": 0.02, "Hg": 0.08}, "lowest_empty_state_shares": {"O": 0.36, "Si": 0.01, "Hf": 0.02, "Hg": 0.61}, "threshold_shift_V": -1.369, "largest_force_left_eV_per_angstrom": 0.22, "dopants": {"Hg": {"effective_coordination_number": 2.37, "oxygen_bond_angstrom": 2.149, "share_of_its_oxygens_on_Si": 0.39, "share_of_its_oxygens_on_Hf": 0.67}}, "Si_O_Si_bridges": 44, "oxygens_on_one_Si": 8, "O_O_bonds": 1}, "HSE06_on_that_structure": {"vacuum_step_hafnia_less_silica_eV": -0.05, "slab_gap_eV": 1.852}, "structure_from_the_learned_potentials": {"cell_angstrom": [10.5, 10.5, 29.0], "elements": "O Si Si O O Si Si O O Si O O Si O O O O O Si O O O O O O O O O Si O O Si O O O Si Si O O O Si O O O Si O O Si O O Si Si Si O Si O O O O Si O O Si Si Si O Si Si O O O O Hf Hf O Hf Hf O O O Hf Hf O O O O O O O O O O Hf O O O Hf Hf Hf O O O O O O Hf O Hf O O O O O O O O O Hf Hf Hf O O O Hf O O O Hf O O Hf Hf Hf O O Hf O O Hf O O Hf O Hf O Hg O O O Hg Hg O O Hg Hg Hg O Hg Hg O", "tags": "1000101111101001001100001010101011101111000010000101110001101010001001101211121122121222121222211212211122211212112222212111111212112122221111221111111111111111", "positions_angstrom": [[10.309, 0.02, 10.035], [2.773, 7.508, 6.059], [5.548, 6.995, 6.863], [3.584, 1.217, 7.804], [3.48, 0.116, 12.211], [3.217, 6.475, 8.569], [8.638, 3.568, 16.542], [2.538, 1.452, 10.087], [3.644, 9.626, 9.782], [4.128, 9.383, 11.355], [7.568, 2.6, 9.28], [2.497, 7.604, 7.659], [2.606, 1.389, 11.7], [8.548, 8.969, 5.901], [0.393, 4.509, 6.638], [0.13, 8.912, 12.105], [6.854, 7.806, 7.375], [10.115, 5.268, 9.001], [3.745, 0.714, 9.298], [3.687, 8.018, 12.083], [9.142, 8.653, 8.472], [6.147, 5.694, 6.102], [2.276, 0.732, 5.672], [8.913, 0.657, 7.438], [3.295, 2.77, 12.174], [10.33, 0.14, 5.294], [1.059, 1.048, 12.144], [8.212, 4.478, 7.345], [10.377, 10.479, 11.678], [4.796, 1.503, 5.522], [9.364, 4.054, 11.339], [2.027, 4.667, 6.591], [3.07, 6.572, 10.109], [9.124, 0.388, 12.608], [5.163, 1.177, 9.923], [0.05, 9.358, 8.892], [6.458, 3.831, 9.464], [7.795, 3.545, 15.156], [5.748, 9.522, 11.343], [1.369, 6.658, 11.988], [6.69, 4.342, 6.802], [7.545, 0.778, 5.178], [4.416, 7.71, 5.907], [2.776, 3.269, 6.182], [6.344, 0.462, 10.809], [5.593, 3.934, 7.944], [2.401, 5.958, 5.624], [9.656, 5.201, 7.453], [9.346, 6.672, 6.842], [6.625, 1.389, 12.049], [8.824, 0.057, 5.906], [4.477, 3.915, 12.071], [0.271, 7.571, 11.184], [0.778, 8.153, 9.75], [1.202, 10.078, 5.999], [2.55, 5.073, 8.08], [4.798, 6.534, 8.223], [9.404, 6.704, 11.036], [5.317, 3.847, 10.652], [6.364, 1.635, 5.935], [9.908, 2.115, 19.903], [6.475, 1.238, 7.517], [9.074, 5.252, 10.313], [3.366, 1.736, 6.289], [7.773, 1.135, 8.5], [0.888, 9.844, 7.59], [2.968, 6.628, 11.68], [8.456, 7.984, 7.167], [6.737, 3.186, 5.69], [5.445, 3.858, 13.36], [7.536, 0.112, 9.739], [1.851, 8.677, 5.406], [6.26, 0.182, 18.065], [4.592, 2.175, 23.396], [6.362, 10.213, 16.131], [8.079, 3.19, 19.746], [1.142, 8.484, 19.662], [2.841, 1.027, 23.82], [3.618, 8.381, 15.302], [1.177, 2.849, 14.308], [2.839, 10.093, 22.293], [6.344, 10.091, 22.291], [1.124, 4.475, 18.141], [4.591, 3.428, 21.815], [8.234, 6.862, 18.105], [6.344, 8.718, 23.761], [9.842, 8.717, 23.773], [8.102, 8.68, 21.81], [8.436, 9.631, 17.966], [2.839, 6.279, 23.822], [6.035, 6.454, 16.416], [4.592, 0.704, 22.006], [9.839, 4.838, 22.297], [8.091, 5.956, 22.002], [6.342, 1.026, 23.819], [2.962, 9.768, 20.085], [8.222, 8.443, 19.67], [4.591, 7.426, 23.393], [2.798, 5.746, 18.551], [1.083, 8.68, 21.81], [8.094, 3.43, 21.813], [1.051, 9.893, 18.207], [3.888, 4.232, 17.506], [7.645, 1.466, 18.888], [1.09, 0.707, 22.004], [2.838, 4.839, 22.3], [4.59, 5.953, 22.007], [1.205, 3.166, 19.737], [6.573, 4.53, 20.078], [6.343, 3.468, 23.768], [2.675, 1.942, 20.149], [8.094, 0.707, 22.001], [9.317, 2.13, 16.876], [9.812, 9.903, 20.16], [1.09, 3.429, 21.817], [2.837, 8.719, 23.761], [6.341, 6.278, 23.82], [8.094, 2.174, 23.395], [6.341, 4.84, 22.297], [6.513, 5.786, 18.446], [4.592, 8.678, 21.81], [4.667, 6.434, 18.663], [9.945, 7.348, 19.89], [5.468, 8.432, 15.892], [9.631, 4.868, 16.526], [1.197, 1.844, 18.033], [9.705, 4.628, 19.974], [8.093, 7.426, 23.393], [7.49, 5.088, 9.853], [9.837, 3.466, 23.771], [9.837, 0.754, 18.445], [2.791, 0.731, 18.69], [1.088, 7.427, 23.394], [2.589, 4.672, 20.2], [9.838, 6.274, 23.822], [9.842, 10.088, 22.295], [9.841, 1.023, 23.822], [1.089, 5.954, 22.006], [4.717, 8.181, 19.77], [7.677, 4.037, 17.832], [4.577, 1.154, 18.016], [10.017, 5.868, 18.367], [2.841, 3.468, 23.772], [1.09, 2.173, 23.399], [3.27, 5.094, 16.532], [7.376, 2.327, 13.63], [6.569, 7.236, 19.943], [2.797, 7.341, 19.91], [6.356, 9.766, 20.037], [5.65, 5.181, 14.9], [7.882, 9.471, 13.456], [1.141, 7.044, 18.004], [5.07, 8.907, 17.92], [9.512, 8.579, 16.203], [1.62, 8.687, 15.545], [0.741, 0.725, 14.951], [3.668, 5.328, 12.28], [1.312, 3.76, 16.141], [0.041, 3.632, 12.866], [6.748, 8.13, 14.322]]}, "structure_after_r2SCAN": {"cell_angstrom": [10.5, 10.5, 29.0], "elements": "O Si Si O O Si Si O O Si O O Si O O O O O Si O O O O O O O O O Si O O Si O O O Si Si O O O Si O O O Si O O Si O O Si Si Si O Si O O O O Si O O Si Si Si O Si Si O O O O Hf Hf O Hf Hf O O O Hf Hf O O O O O O O O O O Hf O O O Hf Hf Hf O O O O O O Hf O Hf O O O O O O O O O Hf Hf Hf O O O Hf O O O Hf O O Hf Hf Hf O O Hf O O Hf O O Hf O Hf O Hg O O O Hg Hg O O Hg Hg Hg O Hg Hg O", "tags": "1000101111101001001100001010101011101111000010000101110001101010001001101211121122121222121222211212211122211212112222212111111212112122221111221111111111111111", "positions_angstrom": [[10.37, 0.044, 10.011], [2.773, 7.508, 6.059], [5.548, 6.995, 6.863], [3.584, 1.217, 7.804], [3.617, 0.199, 12.221], [3.217, 6.475, 8.569], [9.159, 3.884, 16.124], [2.644, 1.634, 10.141], [3.54, 9.718, 9.8], [4.11, 9.418, 11.336], [7.574, 2.605, 9.276], [2.497, 7.604, 7.659], [2.71, 1.462, 11.751], [8.548, 8.969, 5.901], [0.393, 4.509, 6.638], [0.146, 8.923, 12.08], [6.854, 7.806, 7.375], [10.115, 5.268, 9.001], [3.748, 0.79, 9.317], [3.595, 8.084, 12.064], [9.142, 8.653, 8.472], [6.147, 5.694, 6.102], [2.276, 0.732, 5.672], [8.913, 0.657, 7.438], [3.372, 2.835, 12.29], [10.33, 0.14, 5.294], [1.183, 1.005, 12.129], [8.212, 4.478, 7.345], [10.475, 10.499, 11.649], [4.796, 1.503, 5.522], [9.351, 4.083, 11.338], [2.027, 4.667, 6.591], [3.094, 6.564, 10.11], [9.244, 0.486, 12.566], [5.207, 1.193, 9.894], [0.05, 9.358, 8.892], [6.462, 3.839, 9.454], [8.262, 3.816, 14.755], [5.724, 9.473, 11.192], [1.356, 6.634, 11.957], [6.69, 4.342, 6.802], [7.545, 0.778, 5.178], [4.416, 7.71, 5.907], [2.776, 3.269, 6.182], [6.347, 0.435, 10.784], [5.593, 3.934, 7.944], [2.401, 5.958, 5.624], [9.656, 5.201, 7.453], [9.346, 6.672, 6.842], [6.637, 1.25, 12.11], [8.824, 0.057, 5.906], [4.534, 3.985, 12.081], [0.266, 7.571, 11.173], [0.774, 8.143, 9.735], [1.202, 10.078, 5.999], [2.55, 5.073, 8.08], [4.798, 6.534, 8.223], [9.385, 6.727, 11.024], [5.315, 3.855, 10.633], [6.364, 1.635, 5.935], [10.447, 2.519, 19.552], [6.475, 1.238, 7.517], [9.066, 5.274, 10.305], [3.366, 1.736, 6.289], [7.773, 1.135, 8.5], [0.888, 9.844, 7.59], [2.959, 6.653, 11.678], [8.456, 7.984, 7.167], [6.737, 3.186, 5.69], [5.603, 3.952, 13.285], [7.573, 0.119, 9.742], [1.851, 8.677, 5.406], [6.813, 0.5, 17.768], [5.145, 2.566, 23.028], [7.105, 10.158, 15.862], [8.618, 3.6, 19.401], [1.681, 8.843, 19.314], [3.394, 1.418, 23.452], [3.791, 8.645, 15.236], [1.135, 2.685, 14.255], [3.392, 10.484, 21.924], [6.897, 10.482, 21.923], [1.631, 4.835, 17.794], [5.145, 3.819, 21.446], [8.799, 7.31, 17.531], [6.897, 9.109, 23.393], [10.395, 9.108, 23.404], [8.656, 9.071, 21.441], [8.936, 10.092, 17.771], [3.393, 6.67, 23.453], [6.454, 6.753, 16.077], [5.145, 1.094, 21.637], [10.392, 5.228, 21.929], [8.644, 6.347, 21.633], [6.896, 1.417, 23.451], [3.498, 10.129, 19.699], [8.798, 8.808, 19.36], [5.144, 7.817, 23.025], [3.325, 6.07, 18.154], [1.637, 9.071, 21.441], [8.647, 3.821, 21.444], [1.588, 10.218, 17.806], [4.382, 4.569, 17.087], [8.111, 1.891, 18.547], [1.644, 1.098, 21.636], [3.391, 5.23, 21.931], [5.143, 6.344, 21.638], [1.794, 3.529, 19.372], [7.115, 4.932, 19.682], [6.896, 3.859, 23.399], [3.288, 2.312, 19.695], [8.647, 1.098, 21.632], [9.744, 2.394, 16.486], [10.415, 10.272, 19.808], [1.644, 3.82, 21.449], [3.39, 9.11, 23.392], [6.894, 6.669, 23.451], [8.647, 2.564, 23.026], [6.894, 5.231, 21.928], [7.064, 6.178, 18.086], [5.146, 9.069, 21.441], [5.201, 6.769, 18.32], [10.485, 7.687, 19.441], [5.683, 8.627, 15.652], [10.232, 5.107, 16.023], [1.72, 2.173, 17.652], [10.194, 5.041, 19.563], [8.646, 7.817, 23.024], [7.486, 5.1, 9.841], [10.39, 3.857, 23.402], [10.38, 1.134, 18.166], [3.369, 1.076, 18.268], [1.641, 7.818, 23.025], [3.16, 5.031, 19.81], [10.391, 6.665, 23.453], [10.395, 10.479, 21.926], [10.394, 1.414, 23.454], [1.642, 6.345, 21.637], [5.206, 8.522, 19.441], [8.287, 4.45, 17.434], [5.14, 1.486, 17.498], [10.547, 6.181, 17.906], [3.394, 3.859, 23.404], [1.644, 2.564, 23.031], [3.668, 5.374, 16.073], [7.53, 2.449, 13.46], [7.148, 7.626, 19.509], [3.296, 7.676, 19.509], [6.868, 10.141, 19.665], [5.96, 5.392, 14.674], [7.859, 9.561, 13.177], [1.658, 7.404, 17.528], [5.43, 9.32, 17.616], [9.345, 9.058, 15.831], [1.781, 8.979, 15.684], [0.345, 0.778, 14.907], [3.716, 5.391, 12.3], [2.017, 4.058, 15.612], [0.044, 3.561, 12.824], [6.493, 8.328, 13.825]]}, "run_times": ["melt and quench of 2 cells with the learned potential PET-MAD, 64 runs (160 atoms): 2,447 to 7,797 s each on 4 vCPUs (AMD EPYC, Intel Xeon).", "r²SCAN relaxation, 121 runs (160 atoms): 114 to 1,939 s each on 16 vCPUs (AMD EPYC, Intel Xeon).", "HSE06 single point, 3 runs (160 atoms): 553 to 1,151 s each on 16 vCPUs (AMD EPYC, Intel Xeon)."]}